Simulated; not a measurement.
{"formula": "EuCuP", "space_group": "P6_3/mmc", "property": "magnetic ordering temperature, exchange couplings and magnons", "method": {"name": "r²SCAN+U (U = 5.4 eV on Eu) linear response, with a classical Monte Carlo", "program": "The DFT code and UppASD 6.0.2"}, "notes": ["The spins are turned slightly, with all the electrons free to relax, and the energy is mapped on E = −Σ J e·e over pairs of unit vectors, so a positive J favours parallel spins.", "The Curie–Weiss temperature is much rougher than an ordering temperature, and can have the wrong sign where couplings compete.", "A coupling's neighbours are the number of such pairs that an atom of its first site has, on average.", "The remaining notes are on the crystal's structure and ground state.", "r²SCAN puts Eu's filled 4f levels too high, which narrows the gap of a compound of divalent Eu or closes it, and its volume can be 5% too small.", "r²SCAN can choose the wrong magnetic order in a metal."], "values": {"curie_temperature_K": 44, "mean_field_temperature_K": 51, "curie_weiss_temperature_K": 51, "model_keeps_the_order": true, "magnon_bandwidth_meV": 5.9, "spin_wave_stiffness_meV_Å2": 19, "exchange_stiffness_pJ_per_m": 0.94, "mean_spins_with_what_they_induce_μB": {"Eu": 7.02}, "chief_couplings": [{"pair": "Eu–Eu", "distance_Å": 4.03, "neighbours": 6, "J_meV": 1.29}, {"pair": "Eu–Eu", "distance_Å": 4.13, "neighbours": 2, "J_meV": 0.58}, {"pair": "Eu–Eu", "distance_Å": 5.77, "neighbours": 12, "J_meV": 0.03}, {"pair": "Eu–Eu", "distance_Å": 8.06, "neighbours": 6, "J_meV": 0.12}, {"pair": "Eu–Eu", "distance_Å": 8.12, "neighbours": 12, "J_meV": 0.19}]}, "structure": {"cell": {"a": 4.032, "c": 8.267}, "sites": [["Eu", "2a", 0, 0, 0], ["Cu", "2c", "1/3", "2/3", 0.25], ["P", "2d", "1/3", "2/3", 0.75]], "relaxed_in": "r²SCAN", "starting_structure": "a calculated one from the Materials Project"}, "measured": ["The measured magnetic order is ferromagnetic, at 5 K, by neutron diffraction (May et al., Physical Review Materials, 2024).", "The measured Curie temperature of its Eu atoms is about 31 K, from the specific heat, on a single crystal (May et al., Physical Review Materials, 2023).", "A real order can be non-collinear, or repeat over a longer distance than any of the few arrangements that are calculated."], "ground_state": {"method": "r²SCAN", "program": "dft", "energy_above_hull_meV_per_atom": 0, "magnetic_order": "ferromagnetic"}, "notes_on_the_results": {"notes": ["Europium's couplings are weak, so they can be sensitive to the PAW data, to the U, and to the orbitals on which that acts, which here are orthogonalised pseudo-atomic ones.", "In this calculation it is a metal.", "All of one atom's couplings add up to: Eu +13.2 meV. The model fades them out between 12 and 24 Å, and each sum is of the faded ones, though the chief couplings are given whole.", "In the model this order is stable against every small turn, so no spiral, canting or other order lies lower.", "The magnons are from linear spin-wave theory without anisotropy. Their stiffness is the geometric mean of three principal values that run from 13 to 23 meV Å². The higher magnons would be broadened by the electrons' spin flips.", "The response is on a k-mesh of 864 points, with a smearing of 0.1 eV.", "A metal's distant couplings converge slowly. In our test on 142 metals of up to 16 atoms, by the force theorem, a k-mesh 1.5 times as fine, with the couplings faded out by 36 Å, changed the mean-field temperature by a median 1%. It changed those stiffnesses and magnon speeds that we would give as values by a median 3%, and one in ten by over 14%, and it reversed the order's stability against small turns in 9 of the metals."]}, "run_times": {"this_property": ["r²SCAN+U single point (6 atoms, 196 k-points, spin-polarised, light settings): 7 s on 4 vCPUs (AMD EPYC).", "r²SCAN+U single point with exchange couplings (6 atoms, 864 k-points, spin-polarised): 10 min on 8 vCPUs (Intel Xeon).", "UppASD, classical Heisenberg Monte Carlo temperature scan with the model's ground state and spin waves (2 spins and 982 couplings per cell, supercells of some thousands of spins): 5.8 min on 2 vCPUs (AMD EPYC).", "Together these used 95 vCPU-minutes."]}}